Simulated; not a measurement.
{"title": "Co-reactant's ligand exchange, on hydroxylated bixbyite In₂O₃(111), with 3.4 bridging OH per nm²: first SnMe₄ binds at O–H and loses Me as CH₄; and in this step H₂O replaces the grafted group's Me with OH, releasing CH₄", "sort": "co-reactant's ligand exchange", "process": "Steps of this sort occur in a co-reactant's half-cycle of atomic layer deposition. These molecules and this surface are one of many combinations that were calculated for comparison, and need not be a working process.", "equation": "O–SnMe₃* + H₂O → O–SnMe₂(OH)* + CH₄", "notation": "A star marks what is bound to the surface. The atoms before a grafted atom count the surface's hydrogens that its ligands have taken, and it may be bonded to more. Me is methyl.", "surface": "hydroxylated bixbyite In₂O₃(111), with 3.4 bridging OH per nm², carrying the product of O–H* + SnMe₄ → O–SnMe₃* + CH₄. Its Sn atom is bonded to one O of the face's own", "molecules": ["SnMe₄, tetramethyltin", "H₂O, water", "CH₄, methane"], "series": [{"series": "on several surfaces: first SnMe₄ binds at X–H and loses Me as CH₄; and in this step H₂O replaces the grafted group's Me with OH, releasing CH₄", "what_changes": "the surface", "here": "hydroxylated bixbyite In₂O₃(111), with 3.4 bridging OH per nm²"}, {"series": "on hydroxylated bixbyite In₂O₃(111), with 3.4 bridging OH per nm²: first SnL₄ binds at O–H and loses L as HL; and in this step H₂O replaces the grafted group's L with OH, releasing HL", "what_changes": "the ligand L", "here": "Me"}], "method": {"slab": "The slab was cut from the bulk crystal, with 3 trilayers, of which the lowest is held. Water was split on it, at places that were sought with the learned potential PET-MAD and ranked in r²SCAN+rVV10. Its back has the same ending, which is held too. The cell has r²SCAN+rVV10's own lattice constants. For this record DFT relaxed all but the 49 held atoms of the slab's 150 (In₄₈SnC₃H₂₀O₇₈), in a periodic cell of 14.32 by 14.32 Å at 120° (1.78 nm²) that is 27.5 Å high.", "dft": "Plane-wave PAW DFT in our DFT code, with a cutoff of 540 eV (around which the plane waves fade out), the Γ point alone, Gaussian smearing of 0.01 eV and a dipole correction. Each gas is one molecule in a box, at the same cutoff. Structures were converged on r²SCAN+rVV10's own forces, to 0.03 eV/Å unless a doubt says otherwise, by our optimiser, in which a learned potential only chooses the next point. Each energy is then a single point with a search for lower electronic states, magnetic ones included. The values in HSE06-D3(BJ), rev-vdW-DF2, RPBE and ωB97M-V are such single points on r²SCAN+rVV10's structures, and not those methods' own minima or saddles. RPBE has no dispersion term, so can put a state that dispersion binds, as it does a large adsorbed molecule, far too high.", "search": "Paths were searched with the potential PET-MAD (PET-MAD-S 1.6, learned from r²SCAN without spin), with D3(BJ) added. From 8 choices of reacting atoms it relaxed 210 poses with the bonds half made, tried to climb from 32 of them to saddles, and drove the bonds from 20 other starts, and found 42 paths, repeats included. The choices were of these sorts: at the grafted Sn, with the molecule's hydrogen going straight to the Me; at the grafted Sn, with the molecule's proton passed on by an OH bonded to three In; at the grafted Sn, with the molecule's proton passed on by an OH bonded to two In. A second learned potential made 166 further searches for saddles and relaxed 200 poses of the adsorbed gas. The path that is given began as the second potential's proposal. 6 of the lowest paths were then tried in DFT. The record gives one that runs downhill from the gas if there is one, and otherwise the lowest, preferring those without side reactions. Each saddle has a negative curvature in DFT, and was followed down on both sides. A lower path, or another reaction altogether, may exist. Any barrier between the gas and the path's start wasn't searched for in DFT.", "zero_point_terms": "They are harmonic, from the vibrations of 15 atoms at and around the reacting bonds, with all the others held. Each is for r²SCAN+rVV10's own states, and needn't suit a method whose value is between others.", "warnings": "The optimiser's points go through the program's interface for dynamics, which can warn of a trajectory's energy whenever the search jumps to an unrelated structure. A real change of electronic state at a given structure shows against its single point, and is then listed as a doubt."}, "known_errors": ["This sort of step missed our check against measurements. Against 4 measured apparent activation energies, of silanes with silica's OH and of water with Al–CH₃, with zero-point terms added, r²SCAN+rVV10 was off by 0.27 eV on average (31% of their mean size), and too low in 2. On the same structures the error was 0.26 eV (30%) in HSE06-D3(BJ), 0.28 eV (33%) in rev-vdW-DF2, 0.48 eV (56%) in RPBE. Of 5 differences over 0.3 eV between those cases, r²SCAN+rVV10 had the right sign in 3, and was off by 0.45 eV (55%) on average. One reference was measured in supercritical CO₂, and one is our slope through two measured rates. No barrier of a metal precursor, or on a nitride, was checked. As a rough test of energies, one molecule's ligand exchanges in r²SCAN+rVV10 released this share of a whole cycle's measured heat, which includes the film's condensation: 72% for Al₂O₃.", "In 97 random steps of this kind, searched with one potential, a second search with twice the tries found a path more than 0.1 eV lower, or one with no barrier, in 16, where barriers averaged 0.9 eV. Three slower ones hadn't ended, and neither search can find a mechanism that wasn't among its routes.", "On our structures, mostly of non-metals, VASP's single points repeated 133 of r²SCAN+rVV10's barriers to 0.008 eV on average (1% of their mean size), and 159 reaction energies to 0.012 eV (1%). A finer k-mesh moved such values by under 0.01 eV on average (under 1%), and by 0.17 eV at most.", "Energies are electronic ones, extrapolated to no smearing, with no zero-point, thermal or entropy terms and no spin–orbit coupling. They hold for this slab and coverage, and the slab's size wasn't varied for this case."], "doubts": ["Some of these results are doubtful; see the notes after them."], "reacting_bonds": {"site_and_mechanism": "at the grafted Sn, with the molecule's proton passed on by an OH bonded to two In", "bonds_to_form": ["Sn138–O151", "H152–O130", "H134–C147"], "bonds_to_break": ["O151–H152", "O130–H134", "Sn138–C147"]}, "outcome": "Three saddles were found on the path.", "values": [{"quantity": "barrier", "definition": "The energy of saddle 2 less that of the adsorbed complex. It's the path's largest rise from a minimum to a later saddle. The path itself starts 0.53 eV above the latter, and no barrier between those two was calculated.", "eV": {"r²SCAN+rVV10": 1.49, "HSE06-D3(BJ)": 1.59, "rev-vdW-DF2": 1.61, "RPBE": 1.99, "ωB97M-V": 1.65}, "agreement": "The slab's 4 methods with dispersion span 0.16 eV, or 11% of r²SCAN+rVV10's value.", "zero_point_term_to_add_eV": {"r²SCAN+rVV10": 0.02}}, {"quantity": "saddle's energy from the gas", "definition": "The energy of saddle 2 less that of the reactants apart. It's negative where the saddle lies below the gas's level.", "eV": {"r²SCAN+rVV10": 0.4, "HSE06-D3(BJ)": 0.59, "rev-vdW-DF2": 0.71, "RPBE": 1.56, "ωB97M-V": 0.64}, "agreement": "The slab's 4 methods with dispersion agree on the sign, and span 0.31 eV, or 77% of r²SCAN+rVV10's value. RPBE, without dispersion, has the same sign as r²SCAN+rVV10.", "zero_point_term_to_add_eV": {"r²SCAN+rVV10": 0.13}}, {"quantity": "reverse barrier", "definition": "The energy of saddle 2 less that of the path's end. It's the largest such rise on the way back from the path's end.", "eV": {"r²SCAN+rVV10": 1.48, "HSE06-D3(BJ)": 1.5, "rev-vdW-DF2": 1.63, "RPBE": 2.13, "ωB97M-V": 1.62}, "agreement": "The slab's 4 methods with dispersion span 0.15 eV, or 10% of r²SCAN+rVV10's value.", "zero_point_term_to_add_eV": {"r²SCAN+rVV10": 0.06}}, {"quantity": "adsorption energy", "definition": "The energy of the adsorbed complex less that of the reactants apart. It's negative where the gas binds, before it reacts. Only places near the reacting sites were searched.", "eV": {"r²SCAN+rVV10": -1.1, "HSE06-D3(BJ)": -1.0, "rev-vdW-DF2": -0.9, "RPBE": -0.43, "ωB97M-V": -1.01}, "agreement": "The slab's 4 methods with dispersion agree on the sign, and span 0.20 eV, or 18% of r²SCAN+rVV10's value. RPBE, without dispersion, has the same sign as r²SCAN+rVV10.", "zero_point_term_to_add_eV": {"r²SCAN+rVV10": 0.12}}, {"quantity": "reaction energy", "definition": "The energy of the products apart less that of the reactants apart. It's negative where the step releases energy. The surface after was relaxed from this path's end, and may not be in its lowest form.", "eV": {"r²SCAN+rVV10": -0.77, "HSE06-D3(BJ)": -0.6, "rev-vdW-DF2": -0.7, "RPBE": -0.71, "ωB97M-V": -0.66}, "agreement": "The slab's 4 methods with dispersion agree on the sign, and span 0.17 eV, or 22% of r²SCAN+rVV10's value. RPBE, without dispersion, has the same sign as r²SCAN+rVV10.", "zero_point_term_to_add_eV": {"r²SCAN+rVV10": 0.04}}, {"quantity": "reaction energy to the lowest product found", "definition": "The same equation's energy, to the lowest product of a separate search over sites and conformers, which a learned potential proposed and DFT relaxed. No path to that product was calculated. This case's series take this value. Its route or site, before it relaxed: at the grafted Sn, with the molecule's proton passed on by an OH bonded to three In. In it O129 is bonded to H152, In116, In108 and In106; Sn138 is bonded to O128, O151, C147, C143 and O130; O151 is bonded to H153 and Sn138; H152 is bonded to O129.", "eV": {"r²SCAN+rVV10": -1.13, "HSE06-D3(BJ)": -0.98, "rev-vdW-DF2": -0.99, "RPBE": -0.93, "ωB97M-V": -0.99}, "agreement": "The slab's 4 methods with dispersion agree on the sign, and span 0.15 eV, or 13% of r²SCAN+rVV10's value. RPBE, without dispersion, has the same sign as r²SCAN+rVV10."}, {"quantity": "reaction energy before anything leaves", "definition": "The energy of the path's end less that of the reactants apart.", "eV": {"r²SCAN+rVV10": -1.08, "HSE06-D3(BJ)": -0.91, "rev-vdW-DF2": -0.93, "RPBE": -0.57, "ωB97M-V": -0.98}, "agreement": "The slab's 4 methods with dispersion agree on the sign, and span 0.17 eV, or 16% of r²SCAN+rVV10's value. RPBE, without dispersion, has the same sign as r²SCAN+rVV10.", "zero_point_term_to_add_eV": {"r²SCAN+rVV10": 0.07}}, {"quantity": "desorption energy of what leaves", "definition": "The energy of the products apart less that of the path's end. It includes the surface's relaxation afterwards, and no barrier to it was searched for.", "eV": {"r²SCAN+rVV10": 0.31, "HSE06-D3(BJ)": 0.31, "rev-vdW-DF2": 0.23, "RPBE": -0.14, "ωB97M-V": 0.32}, "agreement": "The slab's 4 methods with dispersion agree on the sign, and span 0.09 eV, or 29% of r²SCAN+rVV10's value. RPBE, without dispersion, has the opposite sign to r²SCAN+rVV10.", "zero_point_term_to_add_eV": {"r²SCAN+rVV10": -0.04}}], "rate_constants": {"about": "log₁₀ of rates in s⁻¹ over one saddle at one site, by harmonic transition-state theory. Each takes its method's energies, and r²SCAN+rVV10's quantum vibrations of the atoms that the zero-point terms cover, with those under 50 cm⁻¹ raised to that. The spread is that of the methods with dispersion. It isn't the whole error, since tunnelling, other paths, anharmonic motion and the other atoms' entropy are left out. None is given where a barrier is too low for the theory, or from a molecule that the method binds by under 3kT. They haven't been checked against measurements, and aren't rates of growth or etching.", "tables": [{"of": "From the gas over saddle 2. It's for a free site and an ideal gas at 1 Torr, and holds while adsorbed molecules mostly desorb again. None is given where they would mostly fill the site.", "rates": [{"celsius": 200, "log10_per_second": {"r²SCAN+rVV10": -4.3, "HSE06-D3(BJ)": -6.3, "rev-vdW-DF2": -7.6, "RPBE": -16.6, "ωB97M-V": -6.9}, "spread_in_decades": 3.3}, {"celsius": 300, "log10_per_second": {"r²SCAN+rVV10": -3.4, "HSE06-D3(BJ)": -5.1, "rev-vdW-DF2": -6.1, "RPBE": -13.6, "ωB97M-V": -5.6}, "spread_in_decades": 2.7}, {"celsius": 400, "log10_per_second": {"r²SCAN+rVV10": -2.8, "HSE06-D3(BJ)": -4.2, "rev-vdW-DF2": -5.1, "RPBE": -11.4, "ωB97M-V": -4.6}, "spread_in_decades": 2.3}]}, {"of": "From the adsorbed complex over saddle 2. The molecule can desorb instead, so this doesn't rank gases by how readily they react.", "rates": [{"celsius": 100, "log10_per_second": {"r²SCAN+rVV10": -8.4, "HSE06-D3(BJ)": -9.7, "rev-vdW-DF2": -9.9, "RPBE": -15.0, "ωB97M-V": -10.5}, "spread_in_decades": 2.1}, {"celsius": 200, "log10_per_second": {"r²SCAN+rVV10": -4.1, "HSE06-D3(BJ)": -5.1, "rev-vdW-DF2": -5.3, "RPBE": -9.3, "ωB97M-V": -5.8}, "spread_in_decades": 1.7}, {"celsius": 300, "log10_per_second": {"r²SCAN+rVV10": -1.3, "HSE06-D3(BJ)": -2.1, "rev-vdW-DF2": -2.2, "RPBE": -5.6, "ωB97M-V": -2.6}, "spread_in_decades": 1.3}, {"celsius": 400, "log10_per_second": {"r²SCAN+rVV10": 0.7, "HSE06-D3(BJ)": 0.0, "rev-vdW-DF2": -0.1, "RPBE": -3.0, "ωB97M-V": -0.5}, "spread_in_decades": 1.2}]}, {"of": "Backwards from the path's end over saddle 2. The molecule can desorb instead, so this doesn't rank gases by how readily they react.", "rates": [{"celsius": 100, "log10_per_second": {"r²SCAN+rVV10": -10.0, "HSE06-D3(BJ)": -10.2, "rev-vdW-DF2": -12.1, "RPBE": null, "ωB97M-V": -12.0}, "spread_in_decades": 2.1}, {"celsius": 200, "log10_per_second": {"r²SCAN+rVV10": -5.7, "HSE06-D3(BJ)": -5.9, "rev-vdW-DF2": -7.3, "RPBE": null, "ωB97M-V": -7.3}, "spread_in_decades": 1.6}, {"celsius": 300, "log10_per_second": {"r²SCAN+rVV10": -2.9, "HSE06-D3(BJ)": -3.1, "rev-vdW-DF2": -4.3, "RPBE": null, "ωB97M-V": -4.2}, "spread_in_decades": 1.4}, {"celsius": 400, "log10_per_second": {"r²SCAN+rVV10": -1.0, "HSE06-D3(BJ)": -1.1, "rev-vdW-DF2": -2.1, "RPBE": null, "ωB97M-V": -2.1}, "spread_in_decades": 1.1}]}]}, "notes": ["Where two minima follow each other on the path, the saddle between them wasn't located. They can differ in conformation or in bonding."], "states": {"about": "All of these are r²SCAN+rVV10's, unless a key names another method. An atom's number is its place in the cell, and a bonded neighbour is any atom within about 1.3 times the sum of the covalent radii, which at a saddle can be a mere contact. Energies count from the surface before the step, with any arriving gas far away. An imaginary wavenumber is from DFT's curvature along a direction that the optimiser's model gave, so its size is a lower limit. Stiff vibrations are the harmonic ones above 1300 cm⁻¹, of the atoms around the reacting bonds alone. A slab's gap and edges are those of the whole thin slab at its k-points, surface states and underside included, so they aren't the material's own. Where a molecule has no bound empty level, its LUMO is a state of its box. The dipole is the whole cell's, and is positive where its positive end is on top.", "in_order": [{"state": "the surface before the step", "is": "a minimum", "lengths_Å": {"H134–C147": 3.39, "O130–H134": 0.96, "Sn138–C147": 2.14}, "stiff_vibrations_per_cm": [1441, 1466, 3027, 3120, 3131, 3810], "bonded_neighbours_Å": {"O130": "H134 0.96, In115 2.27, In109 2.30", "H134": "O130 0.96", "Sn138": "O128 2.03, C147 2.14, C139 2.15, C143 2.15", "C147": "H149 1.09, H148 1.09, H150 1.09, Sn138 2.14"}, "bader_charges_e": {"O130": -1.24, "H134": 0.55, "Sn138": 1.76, "C147": -0.44}, "gap_eV": {"r²SCAN+rVV10": 1.77, "HSE06-D3(BJ)": 2.75}, "band_edges_from_the_vacuum_eV": {"r²SCAN+rVV10": {"highest_filled": -5.61, "lowest_empty": -3.84}, "HSE06-D3(BJ)": {"highest_filled": -6.28, "lowest_empty": -3.54}}, "dipole_e_Å": 0.18}, {"state": "the arriving gas", "is": "a molecule of H₂O", "lengths_Å": {"O151–H152": 0.96}, "stiff_vibrations_per_cm": [1642, 3811, 3913], "bonded_neighbours_Å": {"O151": "H152 0.96, H153 0.96", "H152": "O151 0.96"}, "bader_charges_e": {"O151": -1.13, "H152": 0.57}, "homo_lumo_gap_eV": {"r²SCAN+rVV10": 7.22, "HSE06-D3(BJ)": 7.97}}, {"state": "the adsorbed complex", "is": "a minimum off the path, the lowest that was found with the gas whole, which may lie at another site", "energy_eV": -1.1, "lengths_Å": {"O151–H152": 0.97, "O151–In104": 2.26, "H153–O130": 1.55}, "bonded_neighbours_Å": {"In104": "O99 2.12, O119 2.15, O101 2.18, O80 2.22, O96 2.24, O151 2.26", "O130": "H134 0.96, In115 2.34, In109 2.42", "O151": "H152 0.97, H153 1.02, In104 2.26", "H152": "O151 0.97", "H153": "O151 1.02"}, "bader_charges_e": {"In104": 1.95, "O130": -1.25, "O151": -1.23, "H152": 0.59, "H153": 0.65, "sum over the atoms from the gas": 0.01}, "gap_eV": {"r²SCAN+rVV10": 1.79, "HSE06-D3(BJ)": 2.76}, "dipole_e_Å": 0.28, "other_bonds_since_the_reactants": "In104–O151 formed"}, {"state": "the path's start", "is": "a minimum", "energy_eV": -0.57, "lengths_Å": {"Sn138–O151": 2.86, "H152–O130": 1.86, "H134–C147": 2.83, "O151–H152": 0.98, "O130–H134": 0.96, "Sn138–C147": 2.14}}, {"state": "saddle 1", "is": "a saddle", "energy_eV": -0.56, "lengths_Å": {"Sn138–O151": 2.81, "H152–O130": 1.74, "H134–C147": 2.99, "O151–H152": 0.99, "O130–H134": 0.96, "Sn138–C147": 2.14}, "angles_deg": {"H152–O151–Sn138": 116, "C147–Sn138–O151": 75, "O151–H152–O130": 149, "H134–O130–H152": 100, "O130–H134–C147": 115, "Sn138–C147–H134": 111}, "imaginary_wavenumber_per_cm": 69, "bonded_neighbours_Å": {"O130": "H134 0.96, In109 2.19, In115 2.52", "H134": "O130 0.96", "Sn138": "O128 2.05, C147 2.14, C143 2.15, C139 2.17", "C147": "H149 1.09, H148 1.09, H150 1.09, Sn138 2.14", "O151": "H152 0.99, H153 0.99", "H152": "O151 0.99"}, "bader_charges_e": {"O130": -1.25, "H134": 0.54, "Sn138": 1.82, "C147": -0.4, "O151": -1.27, "H152": 0.62}, "gap_eV": {"r²SCAN+rVV10": 1.79, "HSE06-D3(BJ)": 2.76}, "dipole_e_Å": -0.08}, {"state": "intermediate 1", "is": "a minimum", "energy_eV": -1.05, "lengths_Å": {"Sn138–O151": 2.72, "H152–O130": 1.05, "H134–C147": 4.62, "O151–H152": 1.44, "O130–H134": 0.96, "Sn138–C147": 2.14}, "other_bonds_since_the_reactants": "In115–O151 formed, and In115–O130 parted"}, {"state": "intermediate 2", "is": "a minimum", "energy_eV": -1.0, "lengths_Å": {"Sn138–O151": 2.69, "H152–O130": 1.05, "H134–C147": 4.02, "O151–H152": 1.45, "O130–H134": 0.96, "Sn138–C147": 2.14}, "other_bonds_since_the_reactants": "In115–O151 formed, and In115–O130 parted"}, {"state": "saddle 2", "is": "a saddle", "energy_eV": 0.4, "lengths_Å": {"Sn138–O151": 2.16, "H152–O130": 0.99, "H134–C147": 2.45, "O151–H152": 1.68, "O130–H134": 0.97, "Sn138–C147": 2.74}, "angles_deg": {"H152–O151–Sn138": 127, "C147–Sn138–O151": 71, "O151–H152–O130": 172, "H134–O130–H152": 105, "O130–H134–C147": 121, "Sn138–C147–H134": 112}, "imaginary_wavenumber_per_cm": 199, "bonded_neighbours_Å": {"O130": "H134 0.97, H152 0.99, In109 2.25", "H134": "O130 0.97", "Sn138": "O128 2.01, O151 2.16, C139 2.16, C143 2.16", "C147": "H150 1.08, H149 1.08, H148 1.08, In104 2.44", "O151": "H153 0.97, Sn138 2.16, In115 2.29", "H152": "O130 0.99"}, "bader_charges_e": {"O130": -1.21, "H134": 0.59, "Sn138": 1.91, "C147": -0.44, "O151": -1.26, "H152": 0.64}, "gap_eV": {"r²SCAN+rVV10": 1.33, "HSE06-D3(BJ)": 2.01}, "dipole_e_Å": 0.21, "other_bonds_since_the_reactants": "In104–C147 and In115–O151 formed, and In115–O130 parted"}, {"state": "intermediate 3", "is": "a minimum", "energy_eV": -0.45, "lengths_Å": {"Sn138–O151": 2.04, "H152–O130": 0.98, "H134–C147": 2.14, "O151–H152": 1.73, "O130–H134": 0.97, "Sn138–C147": 4.63}, "other_bonds_since_the_reactants": "In104–C147 and In115–O151 formed, and In115–O130 parted"}, {"state": "saddle 3", "is": "a saddle", "energy_eV": 0.07, "lengths_Å": {"Sn138–O151": 2.03, "H152–O130": 0.97, "H134–C147": 1.4, "O151–H152": 1.9, "O130–H134": 1.24, "Sn138–C147": 4.75}, "angles_deg": {"H152–O151–Sn138": 126, "C147–Sn138–O151": 67, "O151–H152–O130": 154, "H134–O130–H152": 110, "O130–H134–C147": 162, "Sn138–C147–H134": 60}, "imaginary_wavenumber_per_cm": 1167, "bonded_neighbours_Å": {"O130": "H152 0.97, H134 1.24, In109 2.14", "H134": "O130 1.24, C147 1.40", "Sn138": "O128 1.97, O151 2.03, C139 2.12, C143 2.14", "C147": "H149 1.09, H150 1.09, H148 1.10, H134 1.40, In104 2.49", "O151": "H153 0.98, Sn138 2.03, In115 2.38", "H152": "O130 0.97"}, "bader_charges_e": {"O130": -1.24, "H134": 0.46, "Sn138": 1.95, "C147": -0.42, "O151": -1.28, "H152": 0.6}, "gap_eV": {"r²SCAN+rVV10": 1.62, "HSE06-D3(BJ)": 2.44}, "dipole_e_Å": 0.38, "other_bonds_since_the_reactants": "In104–C147 and In115–O151 formed, and In115–O130 parted"}, {"state": "the path's end", "is": "a minimum", "energy_eV": -1.08, "lengths_Å": {"Sn138–O151": 1.98, "H152–O130": 0.97, "H134–C147": 1.09, "O151–H152": 2.38, "O130–H134": 2.94, "Sn138–C147": 5.77}, "bonded_neighbours_Å": {"O130": "H152 0.97, In115 2.26, In109 2.29", "H134": "C147 1.09", "Sn138": "O151 1.98, O128 2.01, C139 2.13, C143 2.14", "C147": "H149 1.09, H150 1.09, H134 1.09, H148 1.09", "O151": "H153 0.98, Sn138 1.98", "H152": "O130 0.97"}, "bader_charges_e": {"O130": -1.26, "H134": 0.01, "Sn138": 1.98, "C147": -0.03, "O151": -1.28, "H152": 0.57}, "gap_eV": {"r²SCAN+rVV10": 1.78, "HSE06-D3(BJ)": 2.76}, "dipole_e_Å": 0.04}, {"state": "the surface after the step", "is": "a minimum", "lengths_Å": {"Sn138–O151": 1.98, "H152–O130": 0.97, "O151–H152": 2.4}, "stiff_vibrations_per_cm": [3491, 3768], "bonded_neighbours_Å": {"O130": "H152 0.97, In115 2.25, In109 2.28", "Sn138": "O151 1.98, O128 2.01, C139 2.13, C143 2.14", "O151": "H153 0.98, Sn138 1.98", "H152": "O130 0.97"}, "bader_charges_e": {"O130": -1.26, "Sn138": 1.98, "O151": -1.28, "H152": 0.57}, "gap_eV": {"r²SCAN+rVV10": 1.77, "HSE06-D3(BJ)": 2.74}, "band_edges_from_the_vacuum_eV": {"r²SCAN+rVV10": {"highest_filled": -5.79, "lowest_empty": -4.01}, "HSE06-D3(BJ)": {"highest_filled": -6.46, "lowest_empty": -3.72}}, "dipole_e_Å": 0.0}, {"state": "the leaving gas", "is": "a molecule of CH₄", "lengths_Å": {"H134–C147": 1.09}, "bonded_neighbours_Å": {"H134": "C147 1.09", "C147": "H150 1.09, H149 1.09, H148 1.09, H134 1.09"}, "bader_charges_e": {"H134": 0.0, "C147": 0.02}, "homo_lumo_gap_eV": {"r²SCAN+rVV10": 9.74, "HSE06-D3(BJ)": 10.18}}]}, "structures": {"about": "Positions in Å of the reacting groups and the atoms that hold them, with the vacuum along +z. The slab is periodic in its plane, so two bonded atoms may be printed a cell apart. The minima and saddles are r²SCAN+rVV10's.", "the path's start": "In104 2.11 9.06 13.93; In109 0.15 12.42 14.34; In115 3.71 12.56 14.49; O128 5.48 11.46 15.45; O130 1.82 12.02 15.78; H134 1.74 11.23 16.32; Sn138 5.62 11.27 17.48; C139 7.14 9.76 17.84; C143 6.45 13.05 18.34; C147 3.78 10.33 18.07; H148 3.97 9.67 18.91; H149 3.02 11.05 18.34; H150 3.46 9.71 17.22; O151 3.65 13.34 17.31; H152 2.79 12.97 17.05; H153 3.75 14.10 16.68", "saddle 1": "In104 2.10 9.07 13.93; In109 0.13 12.42 14.34; In115 3.74 12.56 14.49; O128 5.51 11.43 15.43; O130 1.68 11.95 15.81; H134 1.51 11.18 16.35; Sn138 5.62 11.22 17.46; C139 7.19 9.77 17.84; C143 6.37 13.04 18.33; C147 3.80 10.25 18.02; H148 4.00 9.58 18.86; H149 3.03 10.96 18.29; H150 3.49 9.64 17.17; O151 3.63 13.17 17.11; H152 2.73 12.84 16.89; H153 3.69 14.02 16.60", "saddle 2": "In104 2.08 9.08 14.15; In109 -0.05 12.50 14.27; In115 3.82 12.63 14.30; O128 5.55 11.37 15.38; O130 0.61 12.02 16.36; H134 0.56 11.06 16.37; Sn138 4.77 11.17 17.22; C139 5.52 9.30 18.00; C143 5.52 12.77 18.47; C147 2.59 9.69 16.46; H148 1.94 10.06 17.25; H149 3.06 10.44 15.83; H150 3.15 8.79 16.66; O151 3.23 12.50 16.50; H152 1.57 12.23 16.50; H153 3.44 13.44 16.64", "saddle 3": "In104 2.03 9.10 14.10; In109 0.03 12.42 14.33; In115 3.82 12.61 14.30; O128 5.64 11.38 15.36; O130 0.99 11.54 16.03; H134 1.21 10.31 16.06; Sn138 5.08 11.52 17.24; C139 4.35 9.64 17.89; C143 6.36 12.79 18.38; C147 1.16 8.96 16.43; H148 0.11 8.69 16.34; H149 1.32 9.26 17.47; H150 1.75 8.05 16.32; O151 3.49 12.64 16.66; H152 1.71 12.02 16.47; H153 3.65 13.60 16.55", "the path's end": "In104 2.10 9.08 13.95; In109 0.18 12.41 14.33; In115 3.68 12.55 14.42; O128 5.46 11.44 15.39; O130 1.94 11.86 15.68; H134 0.49 9.43 16.48; Sn138 5.15 11.48 17.37; C139 3.95 9.80 17.89; C143 7.04 11.81 18.32; C147 0.29 8.41 16.82; H148 -0.69 8.08 16.44; H149 0.27 8.39 17.90; H150 1.06 7.73 16.45; O151 4.01 13.09 17.53; H152 2.00 12.26 16.56; H153 4.08 13.79 16.85"}, "notes_on_the_results": {"doubts": ["The path's start lies 0.53 eV above the adsorbed complex. No path up to it was converged, so a higher saddle may lie there. Or a much easier way may start from that complex.", "In the adsorbed complex, from which the barrier counts, the gas is bonded to In104 and not to the reacting site. By the saddle that hold has given way to In115–O151, and the value includes that change."]}, "run_times": ["search for the lowest product with the learned potential PET-MAD and D3(BJ), 2 runs (153 to 155 atoms): 876 to 1,616 s each on 16 vCPUs (AMD EPYC).", "first guesses at the step's saddles with the learned potential PET-MAD and D3(BJ), 2 runs (153 to 155 atoms): 432 to 663 s each on 16 vCPUs (AMD EPYC, Intel Xeon).", "relaxations with a learned potential, and not DFT, 3 runs (148 to 153 atoms): 36 to 47 s each on one shared H100.", "checks of the proposed structures with the learned potential PET-MAD and D3(BJ), 3 runs (153 to 155 atoms): 54 to 702 s each on 8 vCPUs (AMD EPYC, Intel Xeon).", "r²SCAN+rVV10 relaxation in our DFT code, with the learned potential PET-MAD choosing the steps, 16 runs (138 to 153 atoms): 49 to 535 s each on 16 vCPUs (AMD EPYC, Intel Xeon).", "r²SCAN+rVV10 single point in our DFT code, with a search for lower electronic states, 24 runs (138 to 153 atoms): 71 to 391 s each on 16 vCPUs (AMD EPYC, AMD EPYC 9755, Intel Xeon, Intel Xeon 6975P-C).", "r²SCAN+rVV10 relaxation of a molecule in our DFT code, with the learned potential PET-MAD choosing the steps, 4 runs (3 to 17 atoms): 12 to 27 s each on 8 vCPUs (AMD EPYC, Intel Xeon).", "r²SCAN+rVV10 single point of a molecule in our DFT code, with a search for lower electronic states, 4 runs (3 to 17 atoms): 14 to 26 s each on 8 vCPUs (AMD EPYC).", "search for the step's paths with the learned potential PET-MAD and D3(BJ) (153 atoms): 7,051 s on 16 vCPUs (AMD EPYC).", "searches for saddles and their ends with a learned potential, and not DFT, 3 runs (153 atoms): 40 to 438 s each on one shared H100.", "turning groups about their bonds, with no energies: 3 s on 4 vCPUs (Intel Xeon).", "r²SCAN+rVV10 search for saddles and their ends in our DFT code, with the learned potential PET-MAD choosing the steps (153 atoms): 11,195 s on 16 vCPUs (Intel Xeon).", "rev-vdW-DF2 single point in our DFT code, with a search for lower electronic states, 2 runs (148 to 150 atoms): 89 to 154 s each on 16 vCPUs (AMD EPYC, Intel Xeon).", "RPBE single point in our DFT code, with a search for lower electronic states, 2 runs (148 to 150 atoms): 70 to 83 s each on 16 vCPUs (AMD EPYC).", "HSE06-D3(BJ) single point in our DFT code, with a search for lower electronic states, 2 runs (148 to 150 atoms): 19 to 24 s each on one H100.", "ωB97M-V single point in our DFT code, with a search for lower electronic states, 2 runs (148 to 150 atoms): 37 to 41 s each on one H100.", "rev-vdW-DF2 single point of a molecule in our DFT code, with a search for lower electronic states, 2 runs (3 to 5 atoms): 11 to 24 s each on 8 vCPUs (AMD EPYC, Intel Xeon).", "RPBE single point of a molecule in our DFT code, with a search for lower electronic states, 2 runs (3 to 5 atoms): 6 to 13 s each on 8 vCPUs (AMD EPYC, Intel Xeon).", "HSE06-D3(BJ) single point of a molecule in our DFT code, with a search for lower electronic states, 2 runs (3 to 5 atoms): 12 to 28 s each on 8 vCPUs (AMD EPYC, Intel Xeon).", "ωB97M-V single point of a molecule in our DFT code, with a search for lower electronic states, 2 runs (3 to 5 atoms): 34 to 37 s each on 8 vCPUs (AMD EPYC).", "rev-vdW-DF2 single points on 6 structures in our DFT code, with a search for lower electronic states (153 atoms): 369 s on 16 vCPUs (AMD EPYC).", "RPBE single points on 6 structures in our DFT code, with a search for lower electronic states (153 atoms): 473 s on 16 vCPUs (Intel Xeon).", "HSE06-D3(BJ) single points on 6 structures in our DFT code, with a search for lower electronic states (153 atoms): 119 s on one H100.", "ωB97M-V single points on 6 structures in our DFT code, with a search for lower electronic states (153 atoms): 245 s on one H100.", "r²SCAN+rVV10 force constants by finite differences in our DFT code, 7 runs (148 to 153 atoms): 782 to 1,368 s each on 16 vCPUs (AMD EPYC).", "r²SCAN+rVV10 force constants by finite differences in our DFT code, 2 runs (3 to 5 atoms): 35 to 154 s each on 8 vCPUs (AMD EPYC, Intel Xeon)."]}